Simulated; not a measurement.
{"formula": "Rb2BiNpS4", "space_group": "P2/m", "property": "magnetic ordering temperature, exchange couplings and magnons", "method": {"name": "r²SCAN+rVV10 fit to collinear orders' energies, with a classical Monte Carlo", "program": "The DFT code and UppASD 6.0.2", "known_error": "Our tests had too few crystals with such spins to give its error."}, "notes": ["The couplings are from the energies of collinear orders, with the relaxed crystal held. 16 runs were made, in cells of up to 32 atoms. The k-meshes have 20 to 48 points.", "The Curie–Weiss temperature is much rougher than an ordering temperature, and can have the wrong sign where couplings compete.", "With the same couplings, quantum spins S would have mean-field and Curie–Weiss temperatures (S + 1)/S times as large as these classical ones.", "The remaining notes are on the crystal's structure and ground state.", "A partly filled 5f shell has several states in r²SCAN, and a calculation can end in one that is up to 0.1 eV per atom above the lowest, with another gap and another ranking of the magnetic orders.", "The ground state's moments on neptunium are the spins alone, without the orbital moments that spin–orbit coupling brings. The real moments on neptunium, and their order, may be quite different, or they may vanish.", "r²SCAN puts the filled 5f levels of neptunium too high and the empty ones too low, so the real gap may be much wider than r²SCAN's.", "The ground state's two gaps alone don't show whether spin–orbit coupling has inverted the bands.", "With spin–orbit coupling a gap in r²SCAN+rVV10 is usually too narrow, unless the bands are inverted, so it needn't be nearer the real one than the gap without.", "r²SCAN+rVV10 can choose the wrong magnetic order, or give one to a crystal that really has none."], "caution": "Some of these results are doubtful; see the notes after them.", "values": {"neel_temperature_K": null}, "structure": {"cell": {"a": 7.211, "b": 4.16, "c": 7.981, "beta": 107.41}, "sites": [["Rb", "1a", 0, 0, 0], ["Rb", "1e", 0.5, 0.5, 0], ["Bi", "1f", 0, 0.5, 0.5], ["Np", "1g", 0.5, 0, 0.5], ["S", "2m", 0.2357, 0, 0.701], ["S", "2n", 0.269, 0.5, 0.3003]], "relaxed_in": "r²SCAN+rVV10", "starting_structure": "a calculated one from the Alexandria database"}, "ground_state": {"method": "r²SCAN+rVV10", "program": "dft", "energy_above_hull_meV_per_atom": 0, "magnetic_order": "antiferromagnetic"}, "notes_on_the_results": {"notes": ["Because of the f moments of Np, none of the figures below is given as a value.", "They are fitted to E = −Σ J e·e over pairs of unit vectors, so a positive J favours parallel spins. There are 5 couplings, out to 8.3 Å, which take in those of longer bonds. Of the couplings, 1 is too small to tell from none, and taken as none. The fit misses the energies by 0.02 meV per spin, where those energies span 12 meV per spin. The spins are Np 4.0 μB, by the orders' net moments. Spin–orbit coupling is left out, and the functional describes the f moments of Np badly, so what follows may be far from the truth.", "The chief couplings in meV, each with the first atom's number of such neighbours and how their spins lie: Np–Np +5.64 (2 at 4.16 Å, parallel), −0.30 (2 at 7.21 Å, opposed), +0.17 (2 at 8.32 Å, parallel), −0.16 (4 at 8.32 Å, opposed).", "All of one atom's couplings add up to: Np +12.9 meV. In such a sum each counts as positive where it favours this order. In the model, parallel spins lie 1.2 meV per spin above this order, with the structure held.", "In the model this order is stable against every small turn, so no spiral, canting or other order lies lower.", "In a classical Monte Carlo (UppASD) it orders at 14 K, against 50 K in mean field. In one direction its order has next to no stiffness, since its layers or chains are hardly coupled or since couplings cancel, and a lone layer or chain of such spins never quite orders. So the Monte Carlo's figure is only an estimate: the temperature at which the order spreads across the finite sample that was simulated, or across one of its layers. Whether and where the real crystal orders would depend on its anisotropy and on quantum fluctuations, which are left out. The Curie–Weiss temperature is +40 K for these classical spins.", "Magnons, by UppASD's linear spin-wave theory without anisotropy: their band is 12 meV wide, and long waves travel at 1.3 km/s in the fastest direction. The long waves' speed in the slowest direction couldn't be settled."]}, "run_times": {"this_property": ["r²SCAN+rVV10 single point, 16 runs (spin-polarised): from 21 s (16 atoms, 48 k-points) to 4.3 min (32 atoms, 20 k-points) on 16 vCPUs, summing to 26 min.", "UppASD, classical Heisenberg Monte Carlo temperature scan with the model's ground state and spin waves (2 spins and 10 couplings per cell, supercells of some thousands of spins): 28 s on 16 vCPUs (AMD EPYC).", "Together these used 6.9 vCPU-hours."]}}